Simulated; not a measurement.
{"material": "amorphous AlDyO₃ on 4H-SiC", "family": "amorphous insulators on GaN and silicon carbide", "design": {"channel": "4H-SiC", "host": "Dy", "guest": "Al", "share": 0.5, "nitrogen": 0}, "what": "one cell of amorphous AlDyO₃", "formula": "Al22Dy22O66", "method": "Quenched from the melt with the learned potential PET-MAD, which also gave the vibrations, and relaxed with its cell in r²SCAN (our DFT code). The gap with vibrations is from one snapshot, so its difference from the gap at rest is noisy. A gap is at Γ. It passes over one filled level for every 20 anions, and up to as many empty ones that are spread over fewer than ten atoms. The optical permittivity is from r²SCAN in VASP.", "check_against_measurements": {"summary": "Barriers for holes were compared with 18 photoemission values from three groups, mostly of simple oxides on GaN. A change of insulator within one group's values was 0.63 eV off, against 1.03 eV for predicting no change, but among the metal oxides alone it was hardly better than predicting no change. Barriers for electrons failed the same check (1.6 eV off, no better than no change), and oxynitrides, the interface's own dipole and the other properties are unchecked.", "properties": {"barrier for holes": {"bar": "missed, with an error in a change of 0.63 eV, where 0.5 was allowed and predicting no change gives 1.03", "least_change_taken_as_resolved": "0.65 eV"}}, "failed": {"barrier for electrons": "an error in a change of 1.63 eV, against a bar of 0.50 and 1.60 for predicting no change"}}, "known_limit": "Against 12 measured cases on GaN and SiC, ten of this method's conduction edges were within about 0.8 eV, as often high as low. MgO's was about 3 eV too low, and that of an oxide of Al and Ti 1.5 eV too high. So a change in the barrier for electrons between insulators was no better than predicting none. Where our DFT code holds a lanthanide's 4f shell in the core, it uses pslibrary's PAW files with an added f projector. That projector was set by agreement with VASP, so a repeat in VASP isn't wholly independent.", "caveats": ["The learned potential treated Dy as Y. DFT has Dy with its 4f shell in the core, so the edges leave out any 4f levels.", "By our own rule, a cell is partly crystallised if its cations' strongest Bragg peak is over half a perfect crystal's. Glassy ones have 0.15 to 0.4 of it, and some lie between.", "The hybrid's gaps of these glasses can miss those of real films by about 2 eV either way. Silica's is 9.9 eV against a measured 8.9 (Afanas'ev and Stesmans, 2000), and MgO's barriers on GaN are 2.3 eV for holes and 0.1 for electrons, against a measured 1.2 and 2.8 (Supardan and colleagues, 2019)."], "quench_ps": 13.8, "partly_crystallised": false, "density_g_cm3": 5.996, "optical_permittivity_zz": 3.306, "gap_ev": {"r2scan": 4.28, "hse06": 5.293, "dielectric_dependent_pbe0": 6.52, "dielectric_dependent_pbe0_with_vibrations": 6.343}, "cations": {"Al": {"anions_around": 4.227, "median_bond_angstrom": 1.778}, "Dy": {"anions_around": 6.409, "median_bond_angstrom": 2.305}}, "largest_force_left_ev_angstrom": 0.025, "structure_from_learned_potential": {"lattice_angstrom": [[11.356, 0.0, 0.0], [0.0, 11.356, 0.0], [0.0, 0.0, 11.356]], "sites_fractional": [["O", 0.2481, 0.9335, 0.2439], ["O", 0.2356, 0.3729, 0.8865], ["O", 0.3751, 0.0183, 0.0591], ["Dy", 0.4228, 0.4234, 0.4964], ["O", 0.3752, 0.1302, 0.5885], ["Al", 0.0934, 0.9281, 0.2819], ["O", 0.6992, 0.5323, 0.3701], ["O", 0.6096, 0.0388, 0.5139], ["O", 0.9146, 0.4234, 0.4869], ["Dy", 0.116, 0.6701, 0.0912], ["O", 0.6786, 0.4992, 0.7779], ["Al", 0.842, 0.409, 0.0404], ["O", 0.3252, 0.3385, 0.1137], ["O", 0.1951, 0.8769, 0.9452], ["Al", 0.7412, 0.8153, 0.8733], ["O", 0.4596, 0.4552, 0.9121], ["Al", 0.3927, 0.3001, 0.2537], ["Dy", 0.8805, 0.8565, 0.1205], ["Al", 0.7059, 0.0526, 0.3895], ["Al", 0.2783, 0.0651, 0.1677], ["Al", 0.4371, 0.0764, 0.9288], ["O", 0.9326, 0.2864, 0.07], ["O", 0.8742, 0.4923, 0.9136], ["Al", 0.8206, 0.5598, 0.783], ["O", 0.0346, 0.781, 0.2271], ["O", 0.0986, 0.8431, 0.4217], ["O", 0.7637, 0.099, 0.127], ["O", 0.3041, 0.6639, 0.0687], ["O", 0.5409, 0.2812, 0.4571], ["O", 0.0679, 0.0667, 0.3698], ["O", 0.6465, 0.8501, 0.7568], ["Al", 0.0717, 0.7021, 0.3634], ["O", 0.757, 0.732, 0.2244], ["O", 0.3093, 0.6346, 0.6023], ["O", 0.6842, 0.3929, 0.0154], ["O", 0.2844, 0.3528, 0.3785], ["Dy", 0.2048, 0.18, 0.4365], ["Dy", 0.3781, 0.6157, 0.2357], ["Dy", 0.63, 0.4155, 0.2071], ["O", 0.5846, 0.0638, 0.003], ["Dy", 0.341, 0.5436, 0.7808], ["O", 0.1744, 0.6016, 0.2906], ["O", 0.891, 0.947, 0.6847], ["O", 0.1698, 0.1245, 0.0731], ["O", 0.0366, 0.2981, 0.7619], ["Dy", 0.2314, 0.2524, 0.7204], ["O", 0.9901, 0.9937, 0.1775], ["Al", 0.4307, 0.7102, 0.5324], ["Dy", 0.0108, 0.9692, 0.5307], ["O", 0.6677, 0.7562, 0.9978], ["O", 0.2722, 0.0962, 0.8433], ["O", 0.8799, 0.2283, 0.6047], ["O", 0.6029, 0.0126, 0.2765], ["Dy", 0.5996, 0.5729, 0.9405], ["Al", 0.3687, 0.3432, 0.9657], ["O", 0.4256, 0.8371, 0.6276], ["Dy", 0.452, 0.901, 0.3367], ["Al", 0.4976, 0.8254, 0.7639], ["Al", 0.1658, 0.6847, 0.6364], ["O", 0.7686, 0.1934, 0.3592], ["O", 0.938, 0.6143, 0.3656], ["O", 0.3345, 0.1515, 0.2821], ["Dy", 0.3717, 0.8265, 0.0035], ["Dy", 0.925, 0.163, 0.2341], ["O", 0.5369, 0.2445, 0.1911], ["Dy", 0.1254, 0.3176, 0.0968], ["O", 0.8348, 0.7139, 0.8036], ["O", 0.8239, 0.9606, 0.4333], ["O", 0.0719, 0.6271, 0.5253], ["Dy", 0.9138, 0.132, 0.7687], ["Al", 0.8133, 0.5956, 0.2788], ["O", 0.4578, 0.701, 0.8485], ["O", 0.1244, 0.3306, 0.5503], ["Al", 0.6066, 0.1112, 0.1559], ["O", 0.1462, 0.0866, 0.6104], ["O", 0.0717, 0.2938, 0.2786], ["O", 0.7631, 0.1795, 0.8723], ["Al", 0.6237, 0.7314, 0.1462], ["Al", 0.7387, 0.0716, 0.9764], ["Dy", 0.1022, 0.4427, 0.3879], ["Al", 0.9178, 0.5778, 0.5304], ["Al", 0.9816, 0.3473, 0.6166], ["Al", 0.5265, 0.164, 0.563], ["O", 0.7889, 0.6684, 0.5522], ["O", 0.567, 0.5879, 0.1354], ["O", 0.5272, 0.583, 0.545], ["Dy", 0.7398, 0.3112, 0.5066], ["Al", 0.1695, 0.0333, 0.9458], ["O", 0.4897, 0.8023, 0.1786], ["O", 0.4583, 0.4469, 0.2907], ["Dy", 0.286, 0.9726, 0.6877], ["O", 0.3777, 0.7336, 0.3891], ["O", 0.9754, 0.757, 0.9955], ["O", 0.623, 0.239, 0.6606], ["O", 0.9306, 0.507, 0.6838], ["Al", 0.6549, 0.6378, 0.4766], ["Dy", 0.731, 0.8737, 0.5798], ["O", 0.594, 0.7816, 0.4598], ["O", 0.8095, 0.9382, 0.9381], ["O", 0.0359, 0.0314, 0.8722], ["Dy", 0.057, 0.4691, 0.8553], ["O", 0.1557, 0.6151, 0.7783], ["O", 0.4521, 0.2282, 0.9026], ["Dy", 0.6212, 0.3105, 0.8359], ["Dy", 0.0102, 0.8438, 0.8299], ["O", 0.1375, 0.8353, 0.6702], ["O", 0.4361, 0.9433, 0.8412], ["O", 0.3579, 0.3887, 0.6715], ["O", 0.8221, 0.4845, 0.1758], ["O", 0.0804, 0.4935, 0.0434]]}, "structure_after_r2scan": {"lattice_angstrom": [[11.404, 0.413, 0.03], [0.413, 11.124, -0.169], [0.03, -0.169, 11.424]], "sites_fractional": [["O", 0.2198, 0.907, 0.2042], ["O", 0.2377, 0.3879, 0.8843], ["O", 0.3661, 0.0236, 0.0591], ["Dy", 0.4171, 0.4298, 0.4968], ["O", 0.3876, 0.1588, 0.5748], ["Al", 0.0825, 0.9242, 0.2843], ["O", 0.7019, 0.5271, 0.3696], ["O", 0.6111, 0.04, 0.4882], ["O", 0.9242, 0.4123, 0.485], ["Dy", 0.1219, 0.6732, 0.1034], ["O", 0.6717, 0.4995, 0.7719], ["Al", 0.831, 0.3993, 0.0286], ["O", 0.3227, 0.3233, 0.1099], ["O", 0.2072, 0.8843, 0.9128], ["Al", 0.7336, 0.8142, 0.8771], ["O", 0.456, 0.4561, 0.9188], ["Al", 0.388, 0.2942, 0.2519], ["Dy", 0.8704, 0.8528, 0.1253], ["Al", 0.7303, 0.0448, 0.3822], ["Al", 0.2661, 0.05, 0.1742], ["Al", 0.4413, 0.0761, 0.9396], ["O", 0.9417, 0.2818, 0.036], ["O", 0.8588, 0.4942, 0.912], ["Al", 0.8108, 0.5582, 0.7767], ["O", 0.0145, 0.7737, 0.2361], ["O", 0.0921, 0.8421, 0.423], ["O", 0.7632, 0.1322, 0.1134], ["O", 0.3094, 0.6643, 0.0715], ["O", 0.5577, 0.2994, 0.4555], ["O", 0.0865, 0.0688, 0.3703], ["O", 0.6444, 0.8482, 0.756], ["Al", 0.0588, 0.6997, 0.3689], ["O", 0.7601, 0.7181, 0.2148], ["O", 0.2961, 0.6287, 0.5977], ["O", 0.6752, 0.3874, 0.01], ["O", 0.2894, 0.3396, 0.3765], ["Dy", 0.2284, 0.1665, 0.4484], ["Dy", 0.3803, 0.6378, 0.2449], ["Dy", 0.623, 0.4109, 0.2101], ["O", 0.5856, 0.0595, 0.0092], ["Dy", 0.3344, 0.5497, 0.7915], ["O", 0.1788, 0.6029, 0.3006], ["O", 0.8911, 0.9577, 0.6907], ["O", 0.1498, 0.1181, 0.0887], ["O", 0.0463, 0.3006, 0.7621], ["Dy", 0.2494, 0.2544, 0.7204], ["O", 0.9651, 0.9916, 0.1963], ["Al", 0.4053, 0.7139, 0.5383], ["Dy", 0.016, 0.9855, 0.5371], ["O", 0.658, 0.7559, 0.9967], ["O", 0.2545, 0.1113, 0.8538], ["O", 0.9049, 0.2152, 0.5981], ["O", 0.6465, 0.9948, 0.2602], ["Dy", 0.5966, 0.5682, 0.9449], ["Al", 0.367, 0.3457, 0.9657], ["O", 0.4168, 0.8344, 0.6392], ["Dy", 0.4955, 0.9124, 0.3603], ["Al", 0.4985, 0.8226, 0.7681], ["Al", 0.1508, 0.6821, 0.6356], ["O", 0.7832, 0.1876, 0.3559], ["O", 0.9352, 0.6016, 0.3646], ["O", 0.3419, 0.1252, 0.2853], ["Dy", 0.3702, 0.8288, 0.0101], ["Dy", 0.9295, 0.1783, 0.2148], ["O", 0.5342, 0.2382, 0.2028], ["Dy", 0.1244, 0.3218, 0.0864], ["O", 0.8364, 0.7124, 0.8054], ["O", 0.84, 0.953, 0.4466], ["O", 0.059, 0.6263, 0.5271], ["Dy", 0.9166, 0.148, 0.7777], ["Al", 0.8144, 0.5796, 0.2749], ["O", 0.4553, 0.7004, 0.8501], ["O", 0.1402, 0.3308, 0.553], ["Al", 0.6169, 0.1087, 0.1578], ["O", 0.1666, 0.0821, 0.6175], ["O", 0.0645, 0.3106, 0.2603], ["O", 0.7497, 0.1801, 0.8627], ["Al", 0.623, 0.7324, 0.1471], ["Al", 0.7352, 0.0788, 0.9707], ["Dy", 0.1082, 0.4381, 0.3867], ["Al", 0.914, 0.569, 0.53], ["Al", 0.9948, 0.3405, 0.6156], ["Al", 0.5382, 0.1757, 0.5499], ["O", 0.7818, 0.659, 0.5614], ["O", 0.5662, 0.5897, 0.14], ["O", 0.5196, 0.5958, 0.5317], ["Dy", 0.7551, 0.3089, 0.5037], ["Al", 0.1607, 0.0403, 0.9512], ["O", 0.4914, 0.8129, 0.1888], ["O", 0.4449, 0.4532, 0.2871], ["Dy", 0.2637, 0.9524, 0.7257], ["O", 0.3819, 0.7653, 0.3989], ["O", 0.9884, 0.7653, 0.0003], ["O", 0.6423, 0.2313, 0.6485], ["O", 0.9271, 0.4987, 0.6821], ["Al", 0.653, 0.6399, 0.4754], ["Dy", 0.7452, 0.8721, 0.5868], ["O", 0.6213, 0.793, 0.4488], ["O", 0.8046, 0.9336, 0.9419], ["O", 0.0253, 0.0335, 0.8838], ["Dy", 0.0485, 0.4788, 0.8576], ["O", 0.1426, 0.6192, 0.7764], ["O", 0.4485, 0.2239, 0.8922], ["Dy", 0.6056, 0.3134, 0.8189], ["Dy", 0.9998, 0.8462, 0.8327], ["O", 0.1218, 0.8364, 0.6695], ["O", 0.436, 0.9455, 0.8488], ["O", 0.3812, 0.3955, 0.6811], ["O", 0.8169, 0.4582, 0.1754], ["O", 0.074, 0.504, 0.0439]]}, "run_times": ["r²SCAN and HSE06 on the channel's crystal in our DFT code (8 atoms): 8 s on 16 vCPUs (Intel Xeon).", "melt, quench and vibrations of the glass with PET-MAD, 6 runs (110 atoms): 908 to 1,233 s each on 4 vCPUs (Intel Xeon).", "r²SCAN relaxation of the glass in our DFT code, 6 runs (110 atoms): 151 to 735 s each on 16 vCPUs (AMD EPYC, Intel Xeon).", "levels of the glass in our DFT code, once with HSE06 and twice with dielectric-dependent PBE0, 6 runs (110 atoms): 207 to 403 s each on 16 vCPUs (AMD EPYC, Intel Xeon).", "melt and quench of the insulator on the channel with PET-MAD, 10 runs (280 atoms): 691 to 2,024 s each on 16 vCPUs (AMD EPYC, Intel Xeon).", "r²SCAN relaxation of the stack in our DFT code, 10 runs (376 atoms): 154 to 596 s each on 16 vCPUs (AMD EPYC, Intel Xeon)."]}